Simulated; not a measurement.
{"formula": "SrHf(PO4)2", "space_group": "C2/c", "property": "dielectric response", "method": {"name": "r²SCAN perturbation theory, at 0 K", "program": "dft", "known_error": "In our tests against measurements, in r²SCAN, electronic permittivities under 5, in transition metals' compounds, were typically 10% off (4 crystals), and static ones under 20 were 4% off (85, mostly measured at room temperature)."}, "notes": ["The indices and the reflectance, at normal incidence, hold well below the gap and above the vibrations, and the polarisability is by Clausius and Mossotti's relation. A single permittivity is a mean over directions, and the single index and the reflectance follow from the mean electronic permittivity. The principal indices are listed lowest first, and the birefringence is their spread.", "Tensors have x along a and y in the plane of a and b, and a Born tensor is that of the atom at its site's listed position, with a row for each direction of the field. An element's sites are numbered in the structure's order.", "The listed frequencies are harmonic, at Γ and transverse, with each degenerate set given once. Stability away from Γ wasn't calculated.", "The values leave out spin–orbit coupling.", "The remaining notes are on the crystal's structure and ground state.", "The gap in r²SCAN is typically 20 to 30% too narrow, by our tests."], "caution": "The crystal's structure or ground state is in some doubt; see the notes after the results.", "structure": {"cell": {"a": 16.957, "b": 5.293, "c": 8.345, "beta": 117.28}, "sites": [["Sr", "4e", 0, 0.6737, 0.25], ["Hf", "4c", 0.25, 0.25, 0], ["P", "8f", 0.1373, 0.2358, 0.2508], ["O", "8f", 0.0463, 0.2835, 0.0981], ["O", "8f", 0.1403, 0.0198, 0.8451], ["O", "8f", 0.1602, 0.4532, 0.3913], ["O", "8f", 0.2116, 0.2273, 0.1951]], "relaxed_in": "r²SCAN", "starting_structure": "a guess, made by putting other elements into another crystal's structure, and relaxing or resizing it with learned potentials"}, "values": {"static_permittivity": 9.07, "electronic_permittivity": 2.83, "ionic_permittivity": 6.24, "refractive_index": 1.68, "principal_refractive_indices": [1.666, 1.682, 1.699], "birefringence": 0.033, "reflectance_below_the_gap": 0.065, "electronic_polarisability_Å3_per_formula_unit": 15.1, "static_permittivity_tensor": [[7.96, 0, -0.44], [0, 9.85, 0], [-0.44, 0, 9.4]], "electronic_permittivity_tensor": [[2.85, 0, -0.05], [0, 2.83, 0], [-0.05, 0, 2.81]], "born_charges_e": [{"site": "Sr", "mean": 2.54, "tensor": [[2.84, 0, 0.29], [0, 2.29, 0], [0.06, 0, 2.51]]}, {"site": "Hf", "mean": 5.13, "tensor": [[4.88, -0.01, -1.17], [-0.02, 5.17, 0.23], [0.23, -0.35, 5.36]]}, {"site": "P", "mean": 3.85, "tensor": [[3.7, -0.13, 0.18], [-0.04, 4.18, 0.07], [-0.65, -0.13, 3.67]]}, {"site": "O1", "mean": -1.65, "tensor": [[-1.69, 0.28, -0.49], [0.19, -1.32, 0.04], [-0.24, 0.11, -1.94]]}, {"site": "O2", "mean": -2.01, "tensor": [[-1.54, 0.04, -0.25], [-0.18, -2.75, -1.03], [-0.31, -0.94, -1.74]]}, {"site": "O3", "mean": -2.02, "tensor": [[-1.47, -0.13, -0.21], [-0.38, -2.69, -1.07], [-0.35, -1.06, -1.9]]}, {"site": "O4", "mean": -2.01, "tensor": [[-2.86, -0.03, 1.21], [0.01, -1.15, 0.01], [1.4, 0.09, -2.02]]}], "infrared_active_frequencies_cm-1": [60, 82, 95, 98, 110, 137, 142, 156, 159, 172, 191, 215, 219, 237, 242, 245, 308, 321, 406, 427, 434, 460, 528, 531, 576, 577, 627, 658, 940, 943, 957, 985, 1031, 1032, 1118, 1127], "permittivity_that_each_adds": [0.0, 0.45, 0.0, 0.18, 0.47, 0.0, 0.8, 0.16, 0.1, 0.26, 0.12, 0.21, 1.0, 0.68, 0.0, 0.25, 0.02, 0.37, 0.06, 0.06, 0.05, 0.0, 0.11, 0.01, 0.01, 0.01, 0.08, 0.0, 0.3, 0.04, 0.13, 0.0, 0.0, 0.15, 0.13, 0.01], "other_optical_frequencies_cm-1": [78, 94, 118, 139, 142, 143, 151, 193, 197, 225, 247, 266, 284, 310, 355, 405, 419, 438, 464, 545, 554, 580, 585, 639, 652, 963, 968, 983, 1004, 1056, 1155, 1160, 1204], "highest_polar_longitudinal_frequency_cm-1": 1205}, "ground_state": {"method": "r²SCAN", "program": "dft", "energy_above_hull_meV_per_atom": 4, "magnetic_order": "none"}, "notes_on_the_results": {"notes": ["Of the 6.24 that the ions add to the mean permittivity, 1.00 comes from the vibration at 219 cm⁻¹ (kinetic energy 52% O, 35% Hf and 12% P), 0.80 from that at 142 cm⁻¹ (55% O, 30% Sr and 10% P) and 0.68 from that at 237 cm⁻¹ (65% O and 25% Hf). The lowest vibration that adds 0.1 or more is at 82 cm⁻¹ (73% Sr and 18% Hf), and adds 0.45. The polar vibrations' mean frequency, weighted by what each adds and taken over inverse squares, is 162 cm⁻¹.", "The lowest optical vibration's kinetic energy is 67% Hf and 23% O, and the highest one's 58% O and 42% P.", "The structure's symmetry forbids piezoelectricity.", "The remaining notes are on the crystal's structure and ground state.", "Learned potentials relaxed some other structures of this formula and put them higher, and DFT didn't calculate them, so one may still be lower."]}, "run_times": {"this_property": ["r²SCAN DFPT Γ-point phonons, permittivity and Born charges with their ground state (24 atoms, 36 k-points, further k-points of its own for the field's response): 80 s on 16 vCPUs (Intel Xeon)."]}}